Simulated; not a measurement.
{"formula": "YAu2Sb", "space_group": "I4/mmm", "property": "orbital make-up of the electronic states", "method": {"name": "r²SCAN, with Löwdin's projections of the states", "program": "our DFT code", "known_error": "In our tests on 61 crystals, our DFT code and VASP agreed within 0.05 eV on a centre and 1 point on a share nine times in ten, but another choice of orbitals often changes a share by 10 to 60% of itself, and typically moves a centre by 0.1 eV, or by 0.3 for an early metal's d and 0.7 for a metal's p."}, "notes": ["Our DFT code projects the states on free atoms' orbitals, made orthogonal by Löwdin's method, and our own script averages over energy, so counts and shares are approximate.", "A shell's centre is the mean energy of the middle 80% of its filled states, over all its element's atoms, and its marks are the means around their 10% and 90% points. Its count includes its share of the bonds, so a formally empty shell has one too.", "Energies are from the Fermi level, and states are counted down to −12 eV, or −17 for Y 4d, Sb 5s and Sb 5p. A shell may have gaps between its marks, so its centre is a mean and needn't be a level. Weight in a distant band can pull a mark far out, and the centre too.", "Densities of states are of both spins, and are converged to about 5%, except beside narrow peaks and in dips. Those at the Fermi level are averaged over about 0.1 eV, so beside a steep edge they take in its tail.", "The rest of the states lies in shells that aren't named, such as most elements' outer s, or in no orbital, as between the atoms. Most metals' empty p shells aren't projected on, so their neighbours' counts and shares take in part of that weight.", "The d shell of Y is wide enough to take in part of the neighbours' states, so its weight in the filled states and at the Fermi level can be too high.", "These states are calculated without spin–orbit coupling, which would split Au 5d and Sb 5p."], "structure": {"cell": {"a": 4.451, "c": 8.804}, "sites": [["Y", "2a", 0, 0, 0], ["Au", "4d", 0, 0.5, 0.25], ["Sb", "2b", 0, 0, 0.5]], "relaxed_in": "r²SCAN", "starting_structure": "a calculated one from the Alexandria database"}, "values": {"filled_shells": {"Y 4d": {"electrons_per_atom": 2.2, "centre_eV": -3.26, "lower_mark_eV": -7.5, "upper_mark_eV": -0.5}, "Au 5d": {"electrons_per_atom": 9.7, "centre_eV": -4.7, "lower_mark_eV": -5.8, "upper_mark_eV": -3.3}, "Sb 5s": {"electrons_per_atom": 1.7, "centre_eV": -9.7, "lower_mark_eV": -10.9, "upper_mark_eV": -3.3}, "Sb 5p": {"electrons_per_atom": 3.5, "centre_eV": -3.66, "lower_mark_eV": -6.4, "upper_mark_eV": -1.0}}, "states_at_the_fermi_level_per_eV_per_atom": 0.35, "mean_states_per_eV_per_atom_in_ranges_from_the_fermi_level": {"−1.5 to 0 eV": 0.35, "−0.3 to 0 eV": 0.36, "0 to 0.3 eV": 0.38, "0 to 1.5 eV": 0.39}, "shares_at_the_fermi_level_percent": {"Y 4d": 34, "Sb 5p": 21, "Au 5d": 9, "Sb 5s": 4, "the rest": 32}, "states_at_the_fermi_level_per_eV_per_atom_of_its_element": {"Y 4d": 0.47, "Au 5d": 0.063, "Sb 5s": 0.049, "Sb 5p": 0.3}}, "ground_state": {"method": "r²SCAN", "program": "our DFT code", "energy_above_hull_meV_per_atom": 128, "magnetic_order": "none"}, "notes_on_the_results": {"notes": ["Within 1.5 eV of the Fermi level the density of states, per eV and atom and averaged over about 0.1 eV, is highest (0.61) at the upper end of that range. Within 1.5 eV of the Fermi level it is lowest (0.29) at −0.70 eV."]}, "run_times": {"this_property": ["Our DFT code, r²SCAN single point with density of states (4 atoms, 9×9×9 k-mesh, 17×17×17 k-mesh for the density of states): 24 s on 4 vCPUs (AMD EPYC)."]}}